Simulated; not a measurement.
{"formula": "BaZnIrO5", "space_group": "C2/c", "property": "altermagnetism and spin splitting", "method": {"name": "r²SCAN", "program": "dft", "known_error": "Its classing of a given order agreed with a second analysis for all 137 antiferromagnets in our tests, so it is as sure as the calculated order and structure."}, "notes": ["The values leave out spin–orbit coupling.", "The remaining notes are on the crystal's structure and ground state.", "With spin–orbit coupling a gap in r²SCAN is usually too narrow, so it needn't be nearer the real one than the gap without.", "The magnetic orders were compared without spin–orbit coupling, which is strong on Ir, and can change which is lowest.", "r²SCAN can choose the wrong magnetic order, or give one to a crystal that really has none."], "caution": "The crystal's structure or ground state is in some doubt; see the notes after the results.", "values": {"is_altermagnet": false, "largest_spin_moment_within_a_sphere_μB": 1.0, "best_other_order_less_best_altermagnet_meV_per_magnetic_atom": -22}, "structure": {"cell": {"a": 6.811, "b": 9.579, "c": 7.312, "beta": 111.02}, "sites": [["Ba", "4e", 0, 0.3386, 0.25], ["Zn", "4e", 0, 0.691, 0.25], ["Ir", "4a", 0, 0, 0], ["O", "4e", 0, 0.0591, 0.25], ["O", "8f", 0.0928, 0.1858, 0.5896], ["O", "8f", 0.2111, 0.4361, 0.9287]], "relaxed_in": "r²SCAN", "starting_structure": "a calculated one from the Alexandria database"}, "ground_state": {"method": "r²SCAN", "program": "dft", "energy_above_hull_meV_per_atom": 61, "magnetic_order": "antiferromagnetic"}, "notes_on_the_results": {"notes": ["In the calculated order, spins are opposed in all of the Ir–Ir pairs at 3.66 Å. The real crystal's pattern can be another.", "It isn't an altermagnet, since a translation takes one spin's atoms to the other's, which makes the two spins' bands the same at every k-point. Of the orders that were searched, the best altermagnet lies 22 meV per Ir higher. That compares the best order of each sort on the structure and k-points of the search's rougher runs, and so leaves out what each gains by relaxing.", "The remaining notes are on the crystal's structure and ground state.", "The ground state's band edges weren't searched for again with spin–orbit coupling, so its gap with that may be too wide.", "Without a U, the gap in r²SCAN of a compound with moments on an open d shell can be several times too narrow."]}}